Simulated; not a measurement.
{"formula": "RuAsP", "space_group": "Pmn2_1", "property": "large polarons", "method": {"name": "r²SCAN, by Fröhlich's model and Feynman's solution of it, from the band masses, the Born charges and the vibrations at Γ", "program": "dft", "known_error": "In our tests on six simple semiconductors and halides, the electrons' coupling lay within 20% of the value that follows from measurements in five (listed by Devreese, arXiv:cond-mat/0004497) and was half of it in CuCl (whose measured phonon we took from memory), and holes, edges of d or f bands and compounds of Pb, Bi or Po weren't tested."}, "notes": ["Spin–orbit coupling is left out. Where an edge is made of the levels of As, other than s levels, it can change that carrier's mass severalfold, and the other values change with the mass.", "Masses are in electron masses, at the polar phonons' energy from each band edge, and α is the Fröhlich coupling. The model leaves out short-range forces, which can trap a carrier whatever its α.", "Here k is in the reciprocal vectors of the cell that is given."], "caution": "Some of these results are doubtful; see the notes after them.", "structure": {"cell": {"a": 2.946, "b": 6.063, "c": 5.273}, "sites": [["Ru", "2a", 0, 0.236, 0], ["As", "2a", 0, 0.6229, 0.1542], ["P", "2a", 0, 0.8838, 0.8204]], "relaxed_in": "r²SCAN", "starting_structure": "a calculated one from the Open Quantum Materials Database"}, "values": {"electron_frohlich_coupling": 0.329, "electron_polaron_binding_meV": 13, "electron_polaron_mass_m_e": 0.77, "hole_frohlich_coupling": 0.367, "hole_polaron_binding_meV": 15, "hole_polaron_mass_m_e": 0.94, "mean_longitudinal_polar_phonon_meV": 40}, "ground_state": {"method": "r²SCAN", "program": "dft", "energy_above_hull_meV_per_atom": 6, "magnetic_order": "none"}, "notes_on_the_results": {"notes": ["ε∞ is 18.85 and ε₀ is 30.3, and 1/ε∞ − 1/ε₀, as a mean over directions, is 0.0202. The longitudinal polar modes that screen most lie between 24 and 53 meV.", "Electrons, at a point near k = (0.24, 0, 0): the conductivity mass is 0.72, and α uses ⟨√m⟩² = 0.81. Summed over the polar modes, α is 0.33, and with a mean phonon of 40 meV the length √(ħ/2mω) is 10.9 Å. The polaron is bound by 13.2 meV, and its mass is 0.77. With the band's anisotropy, the coupling is taken to add to the polaron's mass as α = 0.38 would in a round band. By direction and band, the masses run from about 0.43 to 2.2 or more, so one mass stands for them only roughly.", "Holes, at a point near k = (0.2, 0.5, 0): the conductivity mass is 0.89, and α uses ⟨√m⟩² = 0.91. Summed over the polar modes, α is 0.37, and with a mean phonon of 40 meV the length √(ħ/2mω) is 10.2 Å. The polaron is bound by 14.7 meV, and its mass is 0.94. Another valley at a point near k = (0.15, 0.5, 0.49), 0.08 eV further from the gap, is left out.", "With so narrow a calculated gap, ε∞ and a light band's mass can be far off, and the polarons' values with them.", "The remaining notes are on the crystal's structure and ground state.", "In r²SCAN, a gap as narrow as this crystal's is often half the real one, or less."]}, "run_times": {"this_property": ["r²SCAN DFPT Γ-point phonons, permittivity and Born charges with their ground state (6 atoms, 240 k-points, further k-points of its own for the field's response): 24 s on 16 vCPUs (AMD EPYC).", "r²SCAN single point with band energies, 7 runs (6 atoms, 240 k-points): from 9 s (bands at 1 k-point) to 24 s (bands at 99 k-points) on 4 vCPUs (Intel Xeon), summing to 1.8 min.", "Together these used 14 vCPU-minutes."]}}